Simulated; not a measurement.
{"formula": "VIr8", "space_group": "I4/mmm", "property": "relaxed structure and formation energy", "method": {"name": "r²SCAN", "program": "dft", "known_error": "On alloys and other crystals with few anions or none in our tests, it missed measured formation enthalpies by 0.05 eV per atom and volumes by 1.5% on average. Its competing phases and elements may have used any of our builds. Put on one zero, their energies agreed within 0.13 meV per atom in nine of ten, but about one magnetic run in fifty ended in another state."}, "notes": ["A learned potential took the relaxation's first steps, and DFT finished it. No distortion of lower symmetry was looked for, except any that an order of spins or orbitals brings, so the crystal may be unstable against one.", "The values with spin–orbit coupling rest on a further run, with no atom moved. All the others leave it out.", "The hull is built from a list of measured and predicted phases of these elements, in the same method. Most of those were relaxed by a learned potential and then loosely by DFT, which in a few left the potential's cell as it was.", "In our tests the cohesive energies of 22 transition metals missed by 0.4 eV per atom on average, and a compound carries its elements' errors in proportion.", "The states at the Fermi level are averaged over about 0.1 eV.", "A label such as Ir1 counts that element's sites, in the structure's order.", "The formation energy is relative to bcc V and fcc Ir.", "Our list of phases has no other structure of this formula, so none was compared."], "values": {"formation_energy_eV_per_atom": -0.225, "energy_above_hull_meV_per_atom": 21, "cohesive_energy_eV_per_atom": 7.08, "band_gap_eV": 0.0, "states_at_fermi_level_per_eV_per_atom": 0.78, "unenhanced_sommerfeld_coefficient_mJ_per_K2_per_mol_of_atoms": 1.85, "density_g_per_cm3": 20.88, "volume_Å3_per_atom": 14.04, "magnetic_order": "none", "formation_energy_with_spin_orbit_eV_per_atom": -0.228, "band_gap_with_spin_orbit_eV": 0.0, "states_at_fermi_level_with_spin_orbit_per_eV_per_atom": 0.81, "dimensions_of_bonding": 3, "is_polar": false, "nearest_neighbours_Å": {"Ir–Ir": 2.64, "V–Ir": 2.67}, "neighbours": {"V": "12 Ir (8 at 2.67 and 4 at 2.69 Å) [cuboctahedron]", "Ir1": "10 Ir at 2.64 to 2.78 Å and 2 V at 2.67 Å [cuboctahedron]", "Ir2": "1 V at 2.69 Å and 11 Ir (4 at 2.70, 4 at 2.73 and 3 at 2.75 Å) [cuboctahedron]"}, "shortest_distances_of_other_pairs_Å": {"V–V": 3.83}, "lowest_mixture_of_other_formulas": [{"formula": "Ir", "share_of_atoms": 0.556}, {"formula": "VIr3", "space_group": "P6_3/mmc", "share_of_atoms": 0.444, "formation_energy_eV_per_atom": -0.554, "structure_is_from": "the Materials Project"}], "energy_above_that_mixture_meV_per_atom": 21}, "structure": {"cell": {"a": 8.128, "c": 3.825}, "sites": [["V", "2a", 0, 0, 0], ["Ir", "8h", 0.3378, 0.3378, 0], ["Ir", "8i", 0.3305, 0, 0]], "relaxed_in": "r²SCAN", "before_relaxation": {"source": "a calculated one from the Open Quantum Materials Database", "space_group": "I4/mmm", "cell": {"a": 8.163, "c": 3.844}, "sites": [["V", "2a", 0, 0, 0], ["Ir", "8h", 0.3378, 0.3378, 0], ["Ir", "8i", 0.3302, 0, 0]]}}, "notes_on_the_results": {"notes": ["The VIr₃ in the mixture lies 19 meV per atom below a measured form, which is in space group Pm-3m (COD 1538096).", "The relaxed crystal is itself among the listed phases, one from OQMD.", "No lower state came from starting with parallel spins."]}, "run_times": {"relaxation_and_ground_state": ["The learned potential PET-OMat, first guess at the structure, which DFT may not use (9 atoms): 8 s on 4 vCPUs (Intel Xeon).", "r²SCAN single point, 5 runs (9 atoms): from 8 s (320 k-points, light settings) to 16 s (320 k-points, spin-polarised, light settings) on 4 vCPUs (AMD EPYC), summing to 68 s.", "r²SCAN relaxation (9 atoms, 320 k-points, 5 steps): 14 s on 4 vCPUs (AMD EPYC).", "r²SCAN single point with band energies (9 atoms, 360 k-points, bands at 159 k-points): 26 s on 4 vCPUs (AMD EPYC).", "r²SCAN single point with density of states (9 atoms, 192 k-points, 1,536-point k-mesh for the density of states): 16 s on 4 vCPUs (AMD EPYC).", "r²SCAN+SOC single point with density of states (9 atoms, 192 k-points, 1,536-point k-mesh for the density of states): 19 s on 16 vCPUs (AMD EPYC).", "Together these used 14 vCPU-minutes."]}}